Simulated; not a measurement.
{"formula": "CaMnFeF6", "space_group": "P4_2nm", "property": "refractive index and optical absorption", "method": {"name": "r²SCAN+U by independent particles, moved to HSE06's gap, without excitons, local fields, phonons or spin–orbit coupling", "program": "dft", "known_error": "We have no test on magnets, and in our tests on 54 other crystals with direct gaps over 1.2 eV, it missed the refractive index measured below the gap by 3% on average."}, "notes": ["In a magnet one shift for all transitions is crude, and those within an ion's own shell, which colour many such crystals, are missing.", "The onsets share the error of HSE06's gap. In our tests on 44 magnetic insulators of 3d metals, HSE06 missed the measured gap, mostly an edge of absorption, by 0.7 eV on average, and was usually too wide.", "The remaining notes are on the crystal's structure and ground state.", "In our tests on five chlorides and bromides, the gap in r²SCAN with a U was up to 1.5 eV too narrow. We have tested no fluoride, whose gap may be several eV too narrow.", "r²SCAN+U can choose the wrong magnetic order, or give one to a crystal that really has none."], "values": {"refractive_index_at_long_wavelengths": 1.49, "electronic_permittivity": 2.22, "refractive_index_at_589_nm": 1.5, "refractive_index_at_589_nm_by_polarisation": {"across c": 1.49, "along c": 1.51}, "birefringence_at_long_wavelengths": 0.017, "birefringence_at_589_nm": 0.017, "abbe_number": 67, "onset_of_direct_absorption_at_1_per_μm_eV": 5.51, "onset_above_band_gap_eV": 1.73, "onset_of_direct_absorption_at_10_per_μm_eV": 7.58, "direct_absorption_at_589_nm_per_μm": 0, "efficiency_of_an_ideal_solar_cell_0.5_μm_thick_by_direct_absorption_percent": 0.0}, "structure": {"cell": {"a": 4.931, "c": 10.138}, "sites": [["Ca", "2a", 0, 0, 0], ["Mn", "2a", 0, 0, 0.3331], ["Fe", "2a", 0, 0, 0.6672], ["F", "4c", 0.1837, 0.1837, 0.5013], ["F", "4c", 0.1999, 0.1999, 0.8256], ["F", "4c", 0.2082, 0.2082, 0.1736]], "relaxed_in": "r²SCAN+U (U = 1.7 eV on Mn and 2.5 eV on Fe)", "starting_structure": "a calculated one from the Alexandria database"}, "ground_state": {"method": "r²SCAN+U", "program": "dft", "energy_above_hull_meV_per_atom": 36, "magnetic_order": "ferrimagnetic"}, "notes_on_the_results": {"notes": ["Every transition is moved up by 0.70 eV, which makes the least direct gap 3.81 eV, as in HSE06. The band gap in HSE06 is 3.78 eV, and without phonons nothing is absorbed between the two.", "The transition across r²SCAN+U's least direct gap, at Γ, is forbidden or nearly so: its Kane energy 2|p|²/m is under 0.01 eV. No transition at that point up to 3.0 eV higher has a mean Kane energy of 1 eV.", "Direct absorption that is under 1 per μm, but can still matter in a thick piece, begins at the least direct gap of 3.81 eV.", "The polarisations' onsets lie close together: their spread, from where one reaches 1 per μm to where all do, is 0.03 eV.", "Up to 11 eV, the mean ε₂, smoothed by 0.1 eV, has peaks of 0.22 at 6.0 eV and 0.36 at 7.5 eV."]}, "run_times": {"this_property": ["HSE06 single point with band energies (18 atoms, 32 k-points, bands at 1 k-point, spin-polarised): 35 s on 16 vCPUs (AMD EPYC).", "r²SCAN+U single point with independent-particle optics (18 atoms, 192 k-points, 48-point k-mesh for the optics, 168 bands, k·p interpolation between the k-points, spin-polarised): 54 s on 16 vCPUs (AMD EPYC).", "r²SCAN+U single point with independent-particle optics (18 atoms, 192 k-points, 1 k-point for the optics, 59 empty bands, spin-polarised): 64 s on 16 vCPUs (AMD EPYC).", "Together these used 41 vCPU-minutes."]}}